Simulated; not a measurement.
{"material": "amorphous Ta₉₂Nb₈ oxide", "family": "optical oxide films and glasses", "design": {"base": "Ta", "second": "Nb", "second_percent": 8, "third": null, "third_percent": 0, "fourth": null, "fourth_percent": 0}, "nominal_atomic_percent": {"Nb": 2.29, "O": 71.43, "Ta": 26.29}, "method": "One cell of this glass, which learned potentials quenched from the melt and DFT then relaxed. One cell's values scatter about the glass's. Springs kept the hot anions from pairing. So fast a quench leaves more disorder than a real glass has, and the composition may really crystallise or unmix. VASP then calculated the cells in r²SCAN+rVV10 at one k-point, without spin. A cell counts as relaxed if no force is over 0.15 eV/Å. A learned potential proposes how the ions follow a strain or a field, and directions in which it slides are pinned. That can leave one cell's modulus a fifth too high. The moduli are Voigt's averages, an upper bound. Neighbours are counted within 1.32 times the cation's usual distance to its three nearest anions, and their means are over the cations. The mean bond length averages each kind of bond's median. The formation energy is from the elements' crystals and molecules, whose runs had their own cutoff and k-meshes, with no correction. The electrons' responses are plain r²SCAN's. The spectrum is of independent electrons on a finer mesh, with the empty bands raised by HSE06's shift. Tauc's line is fitted where α is 30,000 to 200,000 per cm, and no gap is given where it ends well below the cells' lowest transitions. The index is at 633 nm, from ε∞ in a finite field, with that spectrum's dispersion.", "check_against_measurements": {"summary": "Against measurements on dense films and bulk glasses of oxides and oxynitrides, this method's mean error, and its root-mean-square error in a change, were: density 1% low and 5% (45 cases); Young's modulus 18% low and 21% (29 cases); index 1% high and 3% (34 cases); dielectric constant κ 3% low and 37% (76 cases); Tauc gap 13% low and 23% (31 cases, and 1 with no value). Over amorphous materials of all sorts, they were 1% high and 2% for 50 bond lengths, and 1% high and 13% for 53 coordination numbers. No formation energy or thermal conductivity was compared.", "properties": {"density": {"bar": "met", "least_change_taken_as_resolved": "12%"}, "Young's modulus": {"bar": "missed, with an error in a change of 21% (23% among films), against a bar of 11% and 64% for predicting no change", "least_change_taken_as_resolved": "26%"}, "refractive index": {"bar": "missed, with an error in a change of 4.1% among films, against a bar of 3.5% and 19% for predicting no change", "least_change_taken_as_resolved": "7%"}, "dielectric constant κ": {"bar": "missed, with an error in a change of 37% (45% among films), against a bar of 15% and 90% for predicting no change", "least_change_taken_as_resolved": "57%"}, "Tauc gap": {"bar": "missed, with an error in a change of 23%, against a bar of 9% and 39% for predicting no change", "least_change_taken_as_resolved": "26%"}, "mean bond length": {"bar": "missed, with an error in a change of 2.7% among films, against a bar of 2% and 22% for predicting no change", "least_change_taken_as_resolved": "4%"}, "mean coordination number": {"bar": "missed, with an error in a change of 13% (15% among films), against a bar of 10% and 69% for predicting no change", "least_change_taken_as_resolved": "17%"}}}, "atoms_in_the_cell": {"Nb": 2, "O": 70, "Ta": 26}, "density_g_per_cm3": 7.082, "youngs_modulus_gpa": 65.81, "mean_coordination": 5.393, "mean_bond_length_angstrom": 1.949, "formation_energy_ev_per_atom": -3.019, "bulk_modulus_gpa": 54.638, "shear_modulus_gpa": 25.326, "failures": [], "structure_from_the_learned_potential": {"cubic_cell_side_angstrom": 11.277, "positions_angstrom": {"Nb": [[0.724, 3.753, 5.658], [10.522, 10.172, 11.048]], "O": [[7.131, 8.171, 10.94], [4.595, 1.574, 3.7], [4.915, 4.148, 4.839], [0.32, 9.798, 1.273], [7.462, 8.221, 5.038], [8.375, 3.68, 6.866], [3.645, 9.109, 5.165], [10.508, 5.211, 0.781], [10.671, 1.155, 8.691], [9.49, 1.23, 6.165], [9.353, 2.939, 1.971], [3.852, 7.95, 7.773], [0.711, 10.929, 4.067], [1.214, 7.494, 8.588], [0.625, 3.549, 10.273], [2.619, 6.203, 11.061], [7.796, 1.298, 8.283], [9.53, 9.683, 5.678], [2.525, 5.04, 8.593], [5.763, 2.341, 6.342], [6.911, 1.009, 2.084], [1.713, 0.67, 1.6], [0.77, 5.558, 3.149], [0.439, 5.614, 5.889], [11.01, 3.225, 7.057], [3.465, 10.537, 2.762], [0.549, 11.276, 6.633], [4.26, 2.588, 9.138], [3.477, 8.592, 10.363], [2.727, 6.221, 4.67], [5.952, 10.312, 3.711], [7.555, 2.755, 4.333], [5.715, 9.563, 6.563], [2.516, 3.065, 5.485], [5.72, 4.166, 0.139], [5.068, 7.049, 0.644], [10.595, 0.813, 0.302], [0.774, 8.056, 5.962], [5.109, 6.879, 5.774], [3.81, 0.409, 6.154], [9.466, 0.447, 3.619], [4.013, 5.169, 2.357], [5.207, 7.455, 3.364], [5.772, 9.992, 9.559], [0.895, 3.21, 1.66], [10.406, 7.528, 3.832], [8.597, 5.765, 10.537], [1.924, 1.327, 10.187], [5.345, 10.025, 1.05], [8.642, 10.638, 10.608], [9.355, 6.89, 6.114], [7.969, 10.072, 7.939], [11.148, 3.116, 4.194], [7.115, 7.453, 7.854], [4.742, 6.271, 9.393], [9.252, 3.29, 9.548], [5.948, 4.864, 7.305], [1.731, 8.398, 3.101], [0.398, 10.261, 9.68], [6.465, 1.316, 10.435], [2.646, 10.458, 8.188], [9.916, 8.31, 8.036], [3.259, 3.655, 11.121], [4.419, 1.379, 0.938], [10.701, 5.613, 8.623], [7.208, 5.502, 4.808], [8.156, 7.079, 2.292], [9.457, 5.064, 3.626], [1.95, 2.133, 7.889], [9.896, 8.303, 0.002]], "Ta": [[0.952, 7.156, 4.244], [8.339, 1.786, 2.988], [7.312, 11.13, 9.429], [4.169, 2.09, 5.421], [8.691, 6.646, 4.166], [5.614, 8.766, 4.657], [11.102, 7.037, 7.291], [5.065, 2.492, 10.833], [4.416, 5.844, 4.166], [4.202, 5.389, 0.534], [10.441, 11.196, 5.274], [8.48, 7.204, 0.421], [5.07, 0.241, 2.362], [1.193, 0.423, 8.365], [8.395, 8.594, 6.895], [2.427, 3.343, 9.311], [1.609, 10.281, 2.619], [10.243, 4.692, 10.152], [2.856, 7.046, 9.356], [6.87, 3.903, 5.827], [3.881, 9.808, 6.848], [0.877, 1.8, 0.419], [10.833, 4.311, 2.434], [5.494, 6.61, 7.647], [5.25, 8.785, 11.019], [9.355, 2.236, 7.839]]}}, "structure_relaxed_by_dft": {"cubic_cell_side_angstrom": 11.211, "positions_angstrom": {"Nb": [[0.627, 3.764, 5.334], [10.489, 10.118, 10.934]], "O": [[7.131, 8.131, 10.834], [4.485, 1.519, 3.672], [4.794, 4.053, 4.872], [0.445, 9.711, 1.161], [7.409, 8.165, 5.009], [8.308, 3.733, 6.791], [3.604, 9.079, 5.149], [10.386, 5.254, 0.867], [10.66, 1.255, 8.601], [9.422, 1.185, 6.105], [9.237, 2.899, 1.854], [3.818, 7.909, 7.782], [0.751, 10.749, 4.024], [1.175, 7.508, 8.598], [0.647, 3.582, 10.213], [2.595, 6.22, 11.086], [7.768, 1.347, 8.2], [9.522, 9.579, 5.617], [2.568, 5.114, 8.57], [5.701, 2.278, 6.308], [6.869, 1.039, 2.062], [1.749, 0.656, 1.695], [0.695, 5.142, 3.577], [0.481, 5.629, 5.993], [10.934, 3.236, 6.815], [3.524, 10.314, 2.633], [0.576, 0.011, 6.572], [4.268, 2.658, 9.053], [3.44, 8.617, 10.381], [2.792, 6.192, 4.617], [5.956, 10.32, 3.708], [7.499, 2.708, 4.324], [5.689, 9.558, 6.534], [2.355, 2.998, 5.318], [5.742, 4.191, 0.137], [5.071, 7.091, 0.713], [10.632, 0.808, 0.312], [0.752, 8.065, 5.934], [5.082, 6.892, 5.794], [3.735, 0.41, 6.141], [9.393, 0.341, 3.539], [4.115, 5.137, 2.366], [5.213, 7.453, 3.345], [5.727, 9.968, 9.417], [0.86, 3.243, 1.645], [10.361, 7.316, 3.796], [8.506, 5.7, 10.476], [1.98, 1.346, 10.117], [5.482, 10.042, 0.978], [8.624, 10.61, 10.521], [9.267, 6.813, 6.086], [7.938, 10.062, 7.841], [10.874, 2.818, 4.07], [7.054, 7.423, 7.827], [4.737, 6.303, 9.475], [9.198, 3.274, 9.474], [5.873, 4.823, 7.29], [1.684, 8.2, 3.081], [0.361, 10.226, 9.52], [6.433, 1.332, 10.362], [2.664, 10.421, 8.214], [9.805, 8.255, 8.023], [3.256, 3.668, 11.075], [4.378, 1.404, 0.927], [10.623, 5.586, 8.613], [6.947, 5.452, 4.663], [8.112, 7.032, 2.293], [9.286, 4.927, 3.689], [1.983, 2.192, 7.809], [9.877, 8.247, 11.203]], "Ta": [[0.953, 7.009, 4.346], [8.303, 1.743, 2.982], [7.289, 11.111, 9.331], [4.071, 2.087, 5.377], [8.585, 6.579, 4.16], [5.553, 8.776, 4.638], [11.034, 6.996, 7.299], [5.055, 2.53, 10.758], [4.513, 5.815, 4.17], [4.239, 5.423, 0.539], [10.411, 11.106, 5.194], [8.459, 7.15, 0.419], [5.047, 0.239, 2.31], [1.212, 0.48, 8.288], [8.329, 8.551, 6.838], [2.428, 3.39, 9.249], [1.657, 10.076, 2.584], [10.169, 4.656, 10.133], [2.815, 7.07, 9.382], [6.759, 3.839, 5.785], [3.851, 9.774, 6.852], [0.993, 1.774, 0.472], [10.632, 4.193, 2.439], [5.438, 6.569, 7.665], [5.266, 8.775, 10.915], [9.332, 2.294, 7.706]]}}, "run_times": ["melt and quench on the learned potential PET-MAD-S 1.6 (with VASP's single points, to correct its pressure), 6 runs (98 atoms): 4,199 to 7,758 s each on 4 vCPUs (AMD EPYC, Intel Xeon).", "r²SCAN+rVV10 relaxation in VASP, 6 runs (98 atoms): 755 to 2,480 s each on 16 vCPUs (AMD EPYC, Intel Xeon).", "r²SCAN response to a field in VASP, 4 runs (98 atoms): 1,616 to 2,881 s each on 16 vCPUs (AMD EPYC, Intel Xeon).", "r²SCAN+rVV10 force constants in VASP, 4 runs (98 atoms): 518 to 1,054 s each on 16 vCPUs (AMD EPYC, Intel Xeon).", "r²SCAN+rVV10 elastic constants in VASP, 5 runs (98 atoms): 832 to 1,442 s each on 16 vCPUs (AMD EPYC, Intel Xeon).", "HSE06 levels in VASP, 4 runs (98 atoms): 259 to 355 s each on 16 vCPUs (AMD EPYC, Intel Xeon).", "r²SCAN optical spectrum in VASP, 4 runs (98 atoms): 523 to 1,082 s each on 16 vCPUs (AMD EPYC, Intel Xeon).", "r²SCAN+rVV10 elastic constants in VASP, with no result: 1,549 s on 16 vCPUs (AMD EPYC)."]}